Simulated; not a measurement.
{"material": "amorphous Al₆₀B₄₀ oxide", "nominal_atomic_percent": {"Al": 24.0, "B": 16.0, "O": 60.0}, "how_its_cells_were_made": "The learned potential PET-MAD-S 1.6 cooled 6 melts of about 100 atoms (starting temperature 3000 to 3700 K) at 83 to 100 K/ps, with its pressure corrected to DFT's, to 45% of their starting temperature, and then to 300 K in a few ps. VASP, in r²SCAN+rVV10 without spin, then relaxed each glass's atoms and volume at 0 K. Springs kept the hot anions from pairing. So fast a quench leaves more disorder than a real glass has, and the composition may really crystallise or unmix.", "cell": "Number 3 of 6. One cell's values scatter about the glass's.", "atoms_in_the_cell": {"Al": 24, "B": 16, "O": 60}, "structure": {"method": "A learned potential's quench, last relaxed in r²SCAN+rVV10 by our DFT code.", "cubic_cell_side_angstrom": 10.174, "positions_angstrom": {"Al": [[9.2, 2.72, 9.26], [7.38, 3.9, 1.1], [4.18, 4.16, 0.56], [1.64, 1.83, 1.02], [7.41, 9.49, 0.83], [4.93, 3.56, 4.8], [0.48, 9.19, 0.46], [9.16, 1.84, 6.16], [1.05, 2.33, 4.02], [6.59, 6.53, 0.97], [2.28, 3.21, 9.09], [1.13, 1.05, 8.24], [2.23, 3.95, 6.31], [9.8, 7.74, 4.79], [4.84, 10.04, 6.21], [9.57, 4.99, 6.61], [0.69, 5.33, 3.82], [1.81, 5.78, 0.79], [7.53, 4.98, 8.45], [1.83, 0.04, 5.3], [7.99, 3.41, 4.22], [2.88, 7.77, 4.93], [0.69, 8.63, 7.49], [3.25, 9.53, 1.83]], "B": [[3.77, 5.5, 3.75], [6.95, 1.41, 2.36], [6.98, 0.58, 4.64], [3.86, 1.28, 3.71], [3.9, 7.8, 7.7], [1.38, 7.72, 2.47], [6.19, 2.07, 10.13], [7.64, 7.76, 3.27], [10.04, 3.79, 2.03], [4.73, 4.22, 7.67], [4.19, 1.29, 8.52], [4.32, 7.62, 10.04], [1.23, 5.85, 8.27], [8.23, 7.52, 7.1], [6.26, 5.67, 3.6], [6.27, 8.69, 8.31]], "O": [[7.46, 2.63, 9.68], [4.92, 6.24, 3.81], [8.3, 6.16, 7.27], [8.56, 8.55, 3.85], [2.59, 6.11, 4.19], [2.5, 1.33, 4.16], [0.43, 7.12, 3.19], [7.06, 8.06, 7.43], [4.36, 1.2, 7.17], [9.89, 6.01, 5.18], [4.09, 0.69, 2.54], [1.74, 2.74, 7.43], [6.5, 5.26, 2.2], [5.3, 1.44, 9.3], [8.97, 3.56, 5.75], [9.38, 4.12, 3.3], [1.42, 3.86, 4.76], [1.27, 7.58, 1.06], [2.91, 1.32, 9.06], [7.35, 2.68, 2.6], [6.66, 0.98, 1.07], [9.48, 1.52, 7.82], [3.93, 4.06, 8.79], [7.73, 1.69, 5.06], [1.52, 5.03, 9.36], [4.94, 8.82, 7.67], [0.82, 7.1, 8.36], [2.45, 8.4, 3.0], [6.47, 4.4, 4.48], [9.1, 4.17, 8.25], [1.23, 5.22, 7.03], [3.44, 7.49, 8.94], [0.55, 9.6, 8.98], [7.13, 7.97, 1.91], [6.41, 9.94, 5.52], [6.03, 4.5, 7.69], [6.68, 9.16, 9.47], [0.27, 1.17, 5.09], [6.87, 0.41, 3.27], [9.28, 8.26, 6.59], [1.2, 8.47, 5.28], [0.64, 2.46, 2.33], [1.66, 10.09, 7.0], [1.73, 0.09, 1.22], [4.81, 1.85, 4.51], [2.78, 3.11, 0.68], [3.5, 5.66, 1.09], [3.84, 4.15, 3.58], [0.91, 4.87, 2.01], [5.44, 6.86, 9.94], [4.07, 4.06, 6.38], [7.22, 6.67, 3.96], [7.51, 5.41, 10.14], [4.16, 8.57, 0.79], [9.2, 3.64, 0.91], [3.39, 7.28, 6.58], [3.56, 9.44, 5.15], [9.1, 9.59, 1.0], [0.72, 2.2, 9.71], [5.66, 3.25, 0.72]]}}, "density": {"method": "The volume that VASP's r²SCAN+rVV10 gave after the learned potential's quench.", "known_error": "It was 4% from the measured density (root mean square) in 45 oxide glasses and dense films.", "g_per_cm3": 2.81}, "thermal_conductivity": {"method": "Calculated by the harmonic theory of Allen and Feldman, in r²SCAN+rVV10 without spin, by our plane-wave PAW DFT code. That relaxed the cell's atoms again at its volume, to 0.003 eV/Å, and found its force constants by perturbation theory, at 500 eV and Γ. They were interpolated to 4×4×4 wavevectors, with the long-ranged forces of the Born charges. A mode's diffusivity sums its couplings to the others by the heat flux, and we gave that sum's delta function a Gaussian's standard deviation of 1.7 meV, which is four spacings of the lower half of the modes. The modes have Bose–Einstein statistics, and the structure is frozen at every temperature. Anharmonicity, the long free paths of sound waves, any electrons' heat and a film's interfaces are left out.", "known_error": "It usually reads low, and it failed its check on films. For about 55 bulk oxide glasses at room temperature, it gave a median 0.8 of the measured value, and 0.65 to 1.1 for eight in ten. About a quarter of those were measured as diffusivities, which we multiplied by our own heat capacities. For 19 oxide and nitride films the median was 0.8 too, but that range was 0.5 to 1.6, and it predicted the changes between one laboratory's films no better than assuming none. In–Zn and In–Ga–Zn oxides read 0.45 to 0.75, and no oxide of Hf or Zr could be checked. Other temperatures are nearly unchecked, and the cold values can be much lower still, as Si₃N₄'s was at 100 K.", "at_300_k_w_per_m_k": 1.11, "along_x_y_and_z_at_300_k_w_per_m_k": [1.12, 1.01, 1.19], "by_temperature_w_per_m_k": {"100 K": 0.453, "150 K": 0.688, "200 K": 0.869, "250 K": 1.01, "300 K": 1.11, "400 K": 1.24, "500 K": 1.33, "600 K": 1.38}}, "dielectric_response": {"method": "Perturbation theory in r²SCAN+rVV10 by our DFT code, on a shifted 2×2×2 mesh, with the ions' part from the harmonic modes at Γ. One soft mode can dominate that part in a cell.", "known_error": "These weren't themselves checked against measurements. In 356 oxide cells both constants were a median 2% above those of a method in VASP, whose static constant erred by about 25% against measured oxides. That one was 1.6 to 1.8 times too high for five of nine films with much La or Zr, and only 0.4 to 0.6 of the four highest measured constants, those of Nb₂O₅, SrTa₂O₆, LaLuO₃ and a bismuth borate.", "electronic_dielectric_constant": 2.65, "static_dielectric_constant": 6.7, "mean_born_charges_e": {"Al": 2.81, "B": 2.3, "O": -1.74}}, "run_times": ["r²SCAN+rVV10 relaxation, perturbation theory with a field and Allen–Feldman sums in our DFT code (100 atoms): 361 s on 16 vCPUs (AMD EPYC)."]}